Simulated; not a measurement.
{"formula": "K3Cu2Br2Cl5", "space_group": "I4/mmm", "property": "plasma frequency and Fermi velocity", "method": {"name": "r²SCAN+U+rVV10 (U = 3 eV on Cu)", "program": "The DFT code and BoltzTraP2 26.3.1", "known_error": "In our tests on 28 metals, its plasma frequencies missed the measured ones by 13% in the median and were mostly too high, most of all in the magnets Fe and FeSn, at 1.7 and 2.6 times the measured."}, "notes": ["BoltzTraP2 interpolated the bands from 198 irreducible k-points. The sums over the Fermi surface are at 300 K, without spin–orbit coupling. The plasma frequency is Drude's, unscreened. All electrons are taken to have one mean free path λ, which isn't calculated. Correlations that make electrons heavier are left out.", "These figures depend on the U, and this method can leave a real Mott insulator metallic.", "These are the figures of the magnetic order that is given, and can change much with that order.", "The remaining notes are on the crystal's structure and ground state.", "r²SCAN+U+rVV10 can choose the wrong magnetic order, or give one to a crystal that really has none."], "caution": "Some of these results are doubtful; see the notes after them.", "structure": {"cell": {"a": 4.86, "c": 25.029}, "sites": [["K", "2a", 0, 0, 0], ["K", "4e", 0, 0, 0.1744], ["Cu", "4e", 0, 0, 0.4053], ["Br", "4e", 0, 0, 0.3058], ["Cl", "2b", 0, 0, 0.5], ["Cl", "8g", 0, 0.5, 0.0915]], "relaxed_in": "r²SCAN+U+rVV10 (U = 3 eV on Cu)", "starting_structure": "a calculated one from the Alexandria database"}, "values": {"plasma_frequency_eV": 1.92, "rms_fermi_velocity_1e5_m_per_s": 4.49, "resistivity_times_mean_free_path_1e-16_ohm_m2": 62.5, "lowest_plasma_frequency_eV": 0.12, "highest_plasma_frequency_eV": 2.35, "resistivity_times_mean_free_path_along_best_axis_1e-16_ohm_m2": 41.7, "resistivity_times_mean_free_path_along_worst_axis_1e-16_ohm_m2": null}, "ground_state": {"method": "r²SCAN+U+rVV10", "program": "dft", "energy_above_hull_meV_per_atom": 30, "magnetic_order": "antiferromagnetic"}, "notes_on_the_results": {"notes": ["The plasma frequency is 2.35 eV in the ab plane and 0.12 along c, with a root mean square of 1.92. On their own k-mesh, these sums have 0.17 states per eV and atom at the Fermi level.", "The resistivity times λ is 41.7 × 10⁻¹⁶ Ω m² in the ab plane and 13000 along c, with a harmonic mean of 62.5. A product of over 999 isn't given as a value, since it is only rough, and the k-mesh's noise can make it far too low.", "A plasma frequency under 0.2 eV may be mostly the k-mesh's noise.", "The remaining notes are on the crystal's structure and ground state.", "The crystal comes out as a metal with its U, which suits insulators: a U favours moments, and an order of charges or orbitals that would open a gap can be missed."]}, "run_times": {"this_property": ["r²SCAN+U+rVV10 single point with band energies, 5 runs (12 atoms, 288 k-points, spin-polarised): from 38 s (bands at 35 k-points) to 2.0 min (bands at 320 k-points) on 16 vCPUs (Intel Xeon), summing to 6.2 min.", "BoltzTraP2, band interpolation and Boltzmann transport, 3 runs (12 atoms, 6 bands): from 3 s (35 irreducible k-points) to 5 s (87 irreducible k-points) on 4 vCPUs (Intel Xeon), summing to 12 s.", "Together these used 1.7 vCPU-hours."]}}